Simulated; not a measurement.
{"material": "ZrO2 with Si on 12.5% of the cation sites, with the dopants filling adjacent cation planes in turn, normal to the polar phase's c axis, stress-free", "series": ["ZrO2 with 4 Si on cation sites, in a cell of 32 formula units, stress-free: the dopants' arrangement changes", "ZrO2 with n Si on cation sites, in a cell of 32 formula units, with the dopants filling adjacent cation planes in turn, normal to the polar phase's c axis, stress-free: the number n changes", "ZrO2 with 4 X on cation sites, in a cell of 32 formula units, with the dopants filling adjacent cation planes in turn, normal to the polar phase's c axis, stress-free: the element X changes"], "method": "Plane-wave PAW DFT in our DFT code, with static nuclei, in a neutral periodic cell of 32 formula units, Zr28Si4O64. Structures were searched with the learned potential PET-MAD, which also proposed the steps, and relaxed on r²SCAN+rVV10's forces at the k-point (¼, ¼, ¼). Values in r²SCAN, PBEsol and LDA are each relaxed again in that functional, on its own lattice, and HSE06's are single points on the r²SCAN+rVV10 structures. Energies, gaps and charges are taken on four k-points that include Γ, after a search for lower electronic states, which also tries spin in the main method, and in the others if the gap is narrow. A gap is between the last filled and the first empty level there, a defect's included. The smooth cutoff is centred at 570 eV, or 510 eV in HSE06. The cell's edges are free and its angles held, but for the monoclinic phase's own. The polar phase's long axis is a, its polar and spacer layers alternate along b, and its polar axis is c. Space groups are those of the pure oxides. Each phase was tested for a plateau by relaxing its atoms further, towards 0.001 eV/Å, and then its cell if they moved, and any fall of over 0.5 meV per formula unit was kept. Coordinations are Hoppe's effective ones, with their weighted bond lengths. The search for the tetragonal phase leans against forms in which Hf and Zr lose their eighth bond, and of two searches for a sevenfold phase, one that keeps it whole is preferred to one that half collapses. Two cells' levels are lined up by the mean electrostatic potential at their O atoms. There is no vibrational, surface or interface energy.", "known_errors": ["The checks against measurements give mean differences, for r²SCAN+rVV10 unless another method is named. Our marks were set beforehand. A value's is in brackets, and changes between compositions or stresses have to be within 50% of their size, with 80% going the right way.", "The polar phase's lattice constants, against measured ones of HfO2 with Ce, Y or Zr and of ZrO2: 0.6% off on 16 values (mark 1%). This met our marks.", "The HSE06 gap, against a film of Hf0.5Zr0.5O2: 6% too high on 1 value (mark 10%). This met our marks.", "The tetragonal phase's energy over the monoclinic's at 0 K, against the heats of that change in hot HfO2 and ZrO2: 28% too high on 2 values (mark 30%); the change is 98% off. This missed our marks.", "Whether the dopants with which one lab found a high remanent polarisation (Y, La, Sr, Ba, Nd, Sm and Er) favour polar over monoclinic HfO2, at 6.25%, more than those with a low one (Al, Ga, In, Mg, Co and Ni): 42 of 42 pairs go the right way. This met our marks. The order within either group wasn't tested.", "Which way HfO2's phases move with more Y, Sr, Ba, Mg or Ce, against experiment: 5 of 6 go the right way. This met our marks. The wrong one is Mg's.", "Other dopants weren't checked, nor the effects of vacancies or strain.", "VASP's r²SCAN+rVV10 differs by 6% on 23 energies (of 36 meV per formula unit on average).", "In undoped crystals, on 33 energies (of 47 meV per formula unit on average), the differences from the RPA are 6% for r²SCAN+rVV10, 33% for r²SCAN, 13% for PBEsol, 35% for LDA and 50% for HSE06.", "A doped cell's stress-free phases are searched twice, the second time harder. So a lower form may remain.", "Another quasi-random arrangement of the dopants changed 84 energies between phases by 24% on average, and 28 meV per formula unit at most."], "doubts": ["Some of these results are doubtful; see the notes after them."], "energy_over_the_monoclinic_phase_meV_per_formula_unit": {"antipolar orthorhombic (Pbca)": {"r²SCAN+rVV10": 65.8, "r²SCAN": 81.6, "PBEsol": 75.6, "LDA": 61.7, "HSE06": 95.6, "methods_agree_on_the_sign": "yes"}, "tetragonal (P4₂/nmc)": {"r²SCAN+rVV10": -93.3, "r²SCAN": -76.6, "PBEsol": -61.5, "LDA": -87.3, "HSE06": -60.4, "methods_agree_on_the_sign": "yes"}}, "lowest_of_these": {"r²SCAN+rVV10": "tetragonal", "r²SCAN": "tetragonal", "PBEsol": "tetragonal", "LDA": "tetragonal", "HSE06": "tetragonal"}, "phases": {"polar orthorhombic (Pca2₁)": {"search": "PET-MAD relaxed 27 starts, of which 0 kept this phase, and r²SCAN+rVV10 refined 2.", "not_found": "In r²SCAN+rVV10 it relaxed to a structure nearer to the tetragonal phase. It ended 0.29 Å rms from the pure tetragonal phase, with 0 atoms over 0.7 Å from its sites, and 8% of the way to the antipolar phase. That end lies at -93.3 meV per formula unit from the monoclinic phase."}, "monoclinic (P2₁/c)": {"search": "PET-MAD relaxed 43 starts, of which 18 kept this phase, and r²SCAN+rVV10 refined 2.", "r²SCAN+rVV10": {"a_b_c_A": [5.377, 5.136, 5.02], "angles_deg": [90.0, 90.0, 98.7], "volume_per_cation_site_A3": 34.25, "by_element": {"Si": {"coordination": 4.9, "bond_A": 1.744, "bader_charge_e": 3.31}, "Zr": {"coordination": 6.3, "bond_A": 2.122, "bader_charge_e": 2.68}, "O": {"coordination": 2.8, "bond_A": 2.037, "bader_charge_e": -1.38}}}, "r²SCAN": {"a_b_c_A": [5.394, 5.152, 5.036], "angles_deg": [90.0, 90.0, 99.0]}, "PBEsol": {"a_b_c_A": [5.357, 5.129, 5.029], "angles_deg": [90.0, 90.0, 99.2]}, "LDA": {"a_b_c_A": [5.305, 5.087, 4.988], "angles_deg": [90.0, 90.0, 99.0]}, "gap_eV": {"r²SCAN+rVV10": 4.16, "r²SCAN": 4.13, "PBEsol": 3.59, "LDA": 3.61, "HSE06": 5.31}}, "antipolar orthorhombic (Pbca)": {"search": "PET-MAD relaxed 59 starts, of which 48 kept this phase, and r²SCAN+rVV10 refined 2.", "r²SCAN+rVV10": {"a_b_c_A": [5.225, 5.05, 5.02], "volume_per_cation_site_A3": 33.12, "by_element": {"Si": {"coordination": 4.6, "bond_A": 1.723, "bader_charge_e": 3.3}, "Zr": {"coordination": 6.7, "bond_A": 2.144, "bader_charge_e": 2.69}, "O": {"coordination": 2.9, "bond_A": 2.044, "bader_charge_e": -1.38}}}, "r²SCAN": {"a_b_c_A": [5.235, 5.066, 5.035]}, "PBEsol": {"a_b_c_A": [5.215, 5.042, 5.012]}, "LDA": {"a_b_c_A": [5.176, 5.003, 4.971]}, "gap_eV": {"r²SCAN+rVV10": 3.98, "r²SCAN": 3.99, "PBEsol": 3.47, "LDA": 3.48, "HSE06": 5.11}}, "tetragonal (P4₂/nmc)": {"search": "PET-MAD relaxed 67 starts, of which 67 kept this phase, and r²SCAN+rVV10 refined 7.", "r²SCAN+rVV10": {"a_b_c_A": [5.228, 5.04, 5.011], "volume_per_cation_site_A3": 33.01, "by_element": {"Si": {"coordination": 4.0, "bond_A": 1.664, "bader_charge_e": 3.31}, "Zr": {"coordination": 6.5, "bond_A": 2.14, "bader_charge_e": 2.7}, "O": {"coordination": 2.7, "bond_A": 2.015, "bader_charge_e": -1.39}}, "rms_shift_from_the_pure_phase_A": 0.28, "share_of_Hf_and_Zr_with_eight_bonds_of_those_that_vacancies_allow": 0.71}, "r²SCAN": {"a_b_c_A": [5.254, 5.048, 5.024]}, "PBEsol": {"a_b_c_A": [5.204, 5.032, 5.003]}, "LDA": {"a_b_c_A": [5.112, 5.014, 4.952]}, "gap_eV": {"r²SCAN+rVV10": 4.47, "r²SCAN": 4.48, "PBEsol": 3.94, "LDA": 3.85, "HSE06": 5.66}}, "non-polar orthorhombic (Pbcn)": {"search": "PET-MAD relaxed 27 starts, of which 0 kept this phase, and r²SCAN+rVV10 refined 2.", "not_found": "In r²SCAN+rVV10 it relaxed to a structure nearer to the tetragonal phase. It ended 0.28 Å rms from the pure tetragonal phase, with 0 atoms over 0.7 Å from its sites, and 6% of the way to the antipolar phase. That end lies at -93.3 meV per formula unit from the monoclinic phase."}}, "r²SCAN+rVV10_structure_of_the_polar_start's_end": {"cell_A": [[10.451, 0.0, 0.0], [0.0, 10.083, 0.0], [0.0, 0.0, 10.023]], "fractional_positions": {"Si": "0.0019 0.9998 0.0212; 0.4978 0.4998 0.0186; 0.7486 0.2518 0.0118; 0.7510 0.7517 0.0280", "Zr": "0.9900 0.0032 0.5252; 0.0088 0.2333 0.2759; 0.0043 0.2417 0.7903; 0.9925 0.4982 0.0184; 0.9842 0.4999 0.5205; 0.0046 0.7561 0.2540; 0.0041 0.7663 0.7671; 0.2725 0.0002 0.2751; 0.2723 0.9974 0.7658; 0.2506 0.2496 0.0358; 0.2503 0.2465 0.5330; 0.2275 0.4974 0.2740; 0.2273 0.5001 0.7647; 0.2490 0.7497 0.0039; 0.2493 0.7464 0.5067; 0.5071 0.9982 0.0214; 0.5154 0.9999 0.5193; 0.4955 0.2663 0.2726; 0.4952 0.2560 0.7857; 0.5097 0.5032 0.5146; 0.4953 0.7417 0.2496; 0.4909 0.7333 0.7639; 0.7552 0.9962 0.2614; 0.7504 0.0063 0.7813; 0.7480 0.2504 0.5081; 0.7492 0.5063 0.2585; 0.7445 0.4963 0.7785; 0.7516 0.7504 0.5317", "O": "0.1686 0.1387 0.1803; 0.1085 0.1198 0.4192; 0.1512 0.1282 0.6760; 0.0874 0.1145 0.9402; 0.0880 0.3743 0.1473; 0.1422 0.3674 0.4029; 0.0858 0.3720 0.6493; 0.1491 0.3662 0.9011; 0.1517 0.6322 0.1392; 0.0915 0.6215 0.3895; 0.1395 0.6247 0.6349; 0.0864 0.6243 0.8917; 0.0873 0.8845 0.1008; 0.1614 0.8588 0.3581; 0.1032 0.8696 0.6154; 0.1658 0.8599 0.8583; 0.4131 0.1243 0.1480; 0.3603 0.1251 0.4047; 0.4080 0.1215 0.6502; 0.3480 0.1322 0.9005; 0.3339 0.3599 0.1814; 0.3962 0.3700 0.4241; 0.3383 0.3588 0.6816; 0.4124 0.3845 0.9388; 0.4123 0.6146 0.0995; 0.3483 0.6285 0.3636; 0.3912 0.6199 0.6206; 0.3310 0.6387 0.8595; 0.3506 0.8662 0.1387; 0.4138 0.8723 0.3905; 0.3573 0.8673 0.6369; 0.4116 0.8743 0.8925; 0.6702 0.1514 0.1140; 0.6069 0.1266 0.3753; 0.6593 0.1209 0.6299; 0.5889 0.0926 0.8673; 0.5750 0.4235 0.1432; 0.6439 0.3774 0.3865; 0.5913 0.3799 0.6559; 0.6632 0.3383 0.9028; 0.6645 0.6628 0.1337; 0.6005 0.6287 0.3832; 0.6413 0.6279 0.6498; 0.5736 0.5784 0.8945; 0.5912 0.9090 0.1792; 0.6695 0.8909 0.4191; 0.6041 0.8782 0.6692; 0.6705 0.8553 0.9312; 0.9261 0.0784 0.1453; 0.8584 0.1278 0.3901; 0.8991 0.1286 0.6567; 0.8351 0.1628 0.9062; 0.8292 0.3553 0.1086; 0.8955 0.3781 0.3705; 0.8301 0.3909 0.6207; 0.9084 0.4089 0.8606; 0.9108 0.5926 0.1726; 0.8402 0.6206 0.4102; 0.8928 0.6266 0.6646; 0.8293 0.6513 0.9258; 0.8365 0.8384 0.1369; 0.9083 0.8799 0.3839; 0.8557 0.8774 0.6533; 0.9247 0.9234 0.8966"}}, "notes_on_the_results": {"doubts": ["The cell that is listed as the monoclinic phase is strongly distorted, and lies 32% of the way to the tetragonal phase."]}, "run_times": ["one phase's search with PET-MAD, and its r²SCAN+rVV10 relaxations in our DFT code, 10 runs (96 atoms): 231 to 1,797 s each on 8 vCPUs (AMD EPYC, Intel Xeon).", "tighter r²SCAN+rVV10 relaxations of the phases in our DFT code, 3 runs (96 atoms): 37 to 78 s each on 8 vCPUs (AMD EPYC).", "r²SCAN+rVV10 single points in our DFT code, with a search for lower electronic states and Bader charges (96 atoms): 1,141 s on 8 vCPUs (Intel Xeon).", "the phases, bands and saddle relaxed again in r²SCAN, in our DFT code, with steps from PET-MAD (96 atoms): 208 s on 8 vCPUs (AMD EPYC).", "tighter r²SCAN relaxations of the phases in our DFT code (96 atoms): 341 s on 8 vCPUs (AMD EPYC).", "r²SCAN single points in our DFT code, with a search for lower electronic states (96 atoms): 460 s on 8 vCPUs (Intel Xeon).", "the phases, bands and saddle relaxed again in PBEsol, in our DFT code, with steps from PET-MAD (96 atoms): 530 s on 8 vCPUs (Intel Xeon).", "tighter PBEsol relaxations of the phases in our DFT code (96 atoms): 230 s on 8 vCPUs (AMD EPYC).", "PBEsol single points in our DFT code, with a search for lower electronic states (96 atoms): 69 s on 8 vCPUs (Intel Xeon).", "the phases, bands and saddle relaxed again in LDA, in our DFT code, with steps from PET-MAD (96 atoms): 289 s on 8 vCPUs (AMD EPYC).", "tighter LDA relaxations of the phases in our DFT code (96 atoms): 447 s on 8 vCPUs (Intel Xeon).", "LDA single points in our DFT code, with a search for lower electronic states (96 atoms): 70 s on 8 vCPUs (Intel Xeon).", "HSE06 single points in our DFT code, with a search for lower electronic states (96 atoms): 1,488 s on 16 vCPUs (Intel Xeon)."]}